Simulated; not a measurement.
{"title": "A matched pair for the selective deposition of HfO₂: Hf(NMe₂)₄, with AcOH as the inhibitor, on TaN(100) and on HfO₂", "precursor": "Hf(NMe₂)₄ [tetrakis(dimethylamido)hafnium]", "inhibitor": "AcOH [acetic acid]", "co-reactant": "H₂O [water]", "series": ["Selective deposition: Hf(NMe₂)₄ [tetrakis(dimethylamido)hafnium], after AcOH [acetic acid], on two surfaces. The first is each member in turn, and the second is amorphous HfO₂ with 6.7 OH per nm²", "Selective deposition: Hf(NMe₂)₄ [tetrakis(dimethylamido)hafnium], after each inhibitor, on two surfaces. The first is bare cubic TaN(100), distorted, and the second is amorphous HfO₂ with 6.7 OH per nm²"], "method": "Plane-wave PAW DFT, on periodic slabs. Learned potentials quenched any glass and proposed the poses and paths, and r²SCAN+rVV10 refined the lowest, so it gives the structures, bond lengths and charges. The other functionals' energies are single points on those structures, with hybrids only where the slab has a gap. A lower pose or path may exist, and only a few sorts of first reaction were searched. On a layer those were up to three sorts at what is left of the surface, and one attack on the inhibitor.", "known_errors": "Such calculations failed our test of whether they predict a measured selectivity. A kinetic rule, which we fixed beforehand, turned their energies into a call of growth on one surface, on the other, or with no selectivity. It was right for 22 of 50 published cases (44%), where always saying “no selectivity” is right for 25. Of the 25 selective cases it got 6 and had 3 backwards, and it called 9 of the other 25 selective. Where all the functionals agreed it was right for 19 of 38. On 24 further cases it got 11, as does that same guess. This tests the slabs, the energies and that rule together, and says nothing of any one energy's accuracy. The simpler comparisons of rates that are given here weren't tested themselves, and neither they nor the methods' agreement should be read as a forecast of whether or where a film grows. Each surface is one small, ideal patch, which is taken to stay as it is. A rate is that of the most reactive site that was found, however scarce, so a face with few such sites can seem as reactive as one with many. Steps, grain boundaries, dirt, later reactions, the precursor's decomposition in the gas and the growth of nuclei are left out, so a ratio of first steps' rates isn't a film's selectivity. This method's transition states missed our check against measurements: r²SCAN+rVV10 put 18 of 19, mostly of small molecules on silicon and metals, lower against the gas than experiments do, and was off by 0.38 eV on average (76% of their mean size, or 3.7 decades in a rate at 250 °C), and rev-vdW-DF2 by 0.30 eV (59%). A second check judged r²SCAN+rVV10's mean errors by pass marks that we fixed beforehand. Its measurements are mostly of small molecules, and its desorptions mostly of weakly bound ones, near 200 K. The 55 free-energy barriers to desorption from metals were 22% off, mostly too high, which passes, but is no better than guessing one value for all (rev-vdW-DF2 was 30% off, mostly too low, and misses). Without Au and Ag r²SCAN+rVV10's error is 32%, which would miss. The 31 on bare oxides and graphite were 18% off, which passes (rev-vdW-DF2 was 29% off, and misses). The 20 prefactors of desorption were 1.5 decades off, mostly too high, which only just passes, but is no better than guessing one value for all. The 16 free-energy barriers to a first reaction on metals were 26% off, mostly too low, which misses (rev-vdW-DF2 was 26% off, mostly too low, and misses). The 14 free-energy barriers to a layer's decomposition on metals were 51% off, mostly too high, which misses, and is no better than guessing one value for all (rev-vdW-DF2 was 50% off, and misses). The worst was four times too high, in a perfect layer that left its fragments no free site, and 3 more layers gave no value. The 10 chances that a precursor reacts at a collision were 4.2 decades off, too high in 8, which misses, and is no better than guessing one value for all (rev-vdW-DF2 was 4.0 decades off, too high in 8, and misses). About half of those references are our estimates from the dose that saturates a face, whereas the calculation is for its best site. The 12 chances that H₂ or CH₄ reacts at a collision with a metal were 1.6 decades off, too high in 12, which passes (rev-vdW-DF2 was 1.0 decades off, too high in 10, and passes). The 43 full layers' densities were 27% off, which misses. On metals the outcome was right for 42 of 43 molecules that react on heating, and 18 of 27 that leave whole, which misses. Another 5 of its slowest cases hadn't ended. No rate was checked for a precursor of Mo, Ru or Hf, on a native oxide, or for any precursor on a layer. The TaN(100) slab isn't in its lowest form. The values here count from the slab as it was prepared, unless they say otherwise. We didn't test whether a state has taken a lower form. Our TaN(100) has only three planes, which may be too few. ", "definitions": "Energies are electronic ones, in eV, with no zero-point term. A binding energy, a top and a reaction energy count from the surface and the molecule apart, and are negative where they lie lower. A reaction's top is its highest saddle, or what stands in for one, and its products may lie higher still. Its barrier is that top above the whole molecule's bound state, as it's given. No barrier was searched between that state and the gas or a path's start, so the desorption barrier is taken as the binding's size. A reaction's values are those of the site where its path was followed, and its product may lie lower at another. A table of the fastest reaction's rates takes each method's own fastest at each temperature. But on a layer each reaction's way in from the gas was followed too, and gives the top where it's the harder step. A layer's loss counts from the intact layer, with any co-reactant apart. It's that of one of the better-held molecules, so a weaker one may go sooner, and the last ones later. A method that has no value for it is given r²SCAN+rVV10's in the fates. Those and the uptakes are a freshly dosed layer's, before any co-reactant. A star marks what is bound to the surface, and ·H a molecule or ligand that has taken up a hydrogen.", "rates": {"about": "Rates are by transition-state theory, from each named method's energies on r²SCAN+rVV10's structures, with a value for each temperature. The spread is the range of the methods' logarithms. rev-vdW-DF2 and optB88-vdW are close kin, so their agreement shows little. Gases are ideal, with their translation, rigid rotation, symmetry number and spin. Calculated vibrations are r²SCAN+rVV10's harmonic ones, of the whole molecule and of the surface's light atoms that it engages. A small imaginary one counts as real, and any under 50 cm⁻¹ is raised to that. Estimated vibrations come from a rule of ours, which turns a gas's rigid motions into soft vibrations and is fitted to calculated ones, so their prefactors are only typical ones. On 919 calculated states, most of them outside that fit, it misses the free energy's thermal part by 12% on average (about 13-fold in a rate at 280 °C), and by far more with bulky ligands, so it's shifted to match a like calculated state where there is one. For a bulky precursor that is bonded or reacting on an insulator's layer, that shift instead comes from fits of ours to how tightly its structure is held, made on about 4,000 calculated states. With each face left out in turn, they miss those states' thermal part by 5% on average (about threefold in a rate at 250 °C). They're less sure in the most crowded states, and at a top that is no saddle. On a conductor's layer the same fits are used, and are less sure, since they were made on insulators. They're corrected there by half of their mean miss on the clean face, for that precursor or else for others. Every site is taken to cover 0.2 nm², to match the calculated one, to ignore its neighbours and to trap each molecule that strikes it while it's empty. Desorption follows from that by detailed balance. “At once” marks a constant over kT/h, about 10¹³ s⁻¹, where this theory fails and no spread is given. A reaction's rate is how fast an unreacted site is converted for good, if that were its only reaction. A product can fall back until its by-product leaves, or until a further step uses it up, which is assumed to take a second. Only the time that a site spends unreacted is counted, so a rate can exceed that step's. A reaction with no barrier, whose product lies below the bound molecule, is taken straight from the gas, with no wait as that molecule, so its rate is an upper limit. A layer's group that leaves as a molecule counts as lost only once it's in the gas. An H atom that splits off an arriving molecule on a metal is assumed not to return. The rate includes the wait for a molecule, so it can't exceed the collisions, and methods that all reach that limit may still differ on the barrier. Tunnelling, other conformers and a weakly bound molecule's free gliding are left out, so the spread isn't the whole error. These are single steps on an ideal face, and not rates of growth.", "celsius": [150, 250, 350], "pressures_Pa": {"precursor": 10, "inhibitor": 100, "co-reactant": 100}}, "surfaces": {"TaN(100)": {"is": "bare cubic TaN(100), distorted", "note": "Real cubic TaN has vacancies. This perfect, thin slab distorts, which lifts one top N in four and lowers the energy by about 0.17 eV for each top Ta. That pattern is this cell's, not a measured one, and an adsorbate can change it.", "work_function_eV": {"r²SCAN+rVV10": 3.34}}, "HfO₂": {"is": "amorphous HfO₂ with 6.7 OH per nm²", "note": "This is one patch of 1.2 nm² of one glass, whose sites differ from each other and from other patches'.", "slab's_band_edges_from_the_vacuum_eV": {"r²SCAN+rVV10": {"highest_filled": -5.69, "lowest_empty": -1.4}, "HSE06-D3(BJ)": {"highest_filled": -6.39, "lowest_empty": -1.07}}}}, "precursor_on_the_clean_surfaces": {"TaN(100)": {"cell": "1.54 nm², 96 atoms before the gas, 3×3 k-points and 510 eV", "doubts": ["Some of these results are doubtful; see the notes after them."], "whole_molecule": {"held_by": "1 bond between its Hf and the face's N and 3 bonds between its N and the face's Ta", "shortest_distances_Å": {"its Hf to the face's N": 2.03, "its N to the face's Ta": 2.22}, "its_most_stretched_bond": "Hf–N, by 14%", "bader_charge_of_the_bound_molecule_e": -0.27, "binding_energy_eV": {"r²SCAN+rVV10": -4.35, "rev-vdW-DF2": -3.4, "optB88-vdW": -3.75, "spread": "0.95 eV (22%)"}, "vibrations": "calculated", "desorption": {"log10_rate_constant_per_second": {"r²SCAN+rVV10": [-26.6, -16.9, -10.4], "rev-vdW-DF2": [-15.3, -7.8, -2.7], "optB88-vdW": [-19.4, -11.1, -5.5], "spread": [11.3, 9.1, 7.7]}}}, "fastest_reaction_by_r²SCAN+rVV10_at_250_C": {"equation": "Hf(NMe₂)₄ → C₈H₂₃HfN₄* + H*, by C–H scission, on the face's metal atoms", "doubts": ["Its top is the highest structure on the lowest way through all that DFT's search calculated, and may be no true saddle.", "Some of these results are doubtful; see the notes after them."], "sort": "scission of one of its C–H bonds on the face's metal atoms", "lengths_at_its_top_Å": {"C–H, parting": 1.41}, "bader_charge_of_the_gas's_atoms_at_its_end_e": -1.15, "barrier_eV": {"r²SCAN+rVV10": 0.57, "rev-vdW-DF2": 0.42, "optB88-vdW": 0.54, "spread": "0.15 eV (26%)"}, "reaction_energy_eV": {"r²SCAN+rVV10": -4.74, "rev-vdW-DF2": -3.88, "optB88-vdW": -4.1, "spread": "0.86 eV (18%)"}, "vibrations": "calculated", "notes_on_the_results": {"doubts": ["An approximate top stands in for its transition state, so its rate is rough. By r²SCAN+rVV10 at 250 °C its H could return within a second, so its rate holds only if that H is carried off.", "Its reaction energy is that of a lower form of the product, to which no way was calculated."]}}, "log10_rate_of_the_fastest_reaction_per_site_per_second": {"r²SCAN+rVV10": [4.1, 4.1, 4.0], "rev-vdW-DF2": [4.1, 4.1, 4.0], "optB88-vdW": [4.1, 4.1, 4.0], "spread": [0.0, 0.0, 0.0]}, "other_reactions": [{"equation": "Hf(NMe₂)₄ → Hf(NMe₂)₃* + NMe₂*", "r²SCAN+rVV10": {"reaction_energy_eV": -4.38}, "notes_on_the_results": {"doubts": ["At 250 °C its product mostly falls back."]}}, {"equation": "Hf(NMe₂)₄ → C₈H₂₃HfN₄* + H*, by C–H scission, with the H going to the face's N", "no_result": "DFT followed it, but its top, its product or its rate was unsound, so its values are left out. As calculated it wasn't clearly faster than those that are given, though it might be."}], "notes_on_the_results": {"doubts": ["The face has rearranged under the bound molecule, in that 2 of its Ta–N bonds parted. The binding includes that, and no barrier to it was searched for.", "The single point of the bound molecule has a force of 0.12 eV/Å, where the run that made its structure had 0.02. That run had no spin, and the single point has moments."]}}, "HfO₂": {"cell": "1.19 nm², 105 atoms before the gas, 1×1 k-points and 540 eV", "doubts": ["Some of these results are doubtful; see the notes after them."], "whole_molecule": {"held_by": "1 bond between its Hf and the face's O, 1 bond between its N and the face's Hf and 1 hydrogen bond between its N and the face's H", "shortest_distances_Å": {"its Hf to the face's O": 2.13, "its N to the face's Hf": 2.33, "its N to the face's H": 1.88}, "its_most_stretched_bond": "Hf–N, by 11%", "bader_charge_of_the_bound_molecule_e": 0.07, "binding_energy_eV": {"r²SCAN+rVV10": -2.19, "rev-vdW-DF2": -1.83, "optB88-vdW": -2.14, "HSE06-D3(BJ)": -2.18, "ωB97M-V": -2.24, "spread": "0.41 eV (19%)"}, "vibrations": "calculated", "desorption": {"log10_rate_constant_per_second": {"r²SCAN+rVV10": [-2.5, 2.2, 5.5], "rev-vdW-DF2": [1.7, 5.7, 8.3], "optB88-vdW": [-1.9, 2.7, 5.9], "HSE06-D3(BJ)": [-2.4, 2.3, 5.5], "ωB97M-V": [-3.2, 1.7, 5.0], "spread": [4.9, 4.0]}}}, "fastest_reaction_by_r²SCAN+rVV10_at_250_C": {"equation": "O–H* + Hf(NMe₂)₄ → O–Hf(NMe₂)₃* + HNMe₂", "doubts": ["Some of these results are doubtful; see the notes after them."], "sort": "exchange of its NMe₂ with the face's O–H", "lengths_at_its_top_Å": {"O–H, parting": 1.1, "H–N, forming": 1.5, "Hf–O, forming": 2.56}, "barrier_eV": {"r²SCAN+rVV10": 0.13, "rev-vdW-DF2": 0.16, "optB88-vdW": 0.12, "HSE06-D3(BJ)": 0.13, "ωB97M-V": 0.11, "spread": "0.05 eV (38%)"}, "desorption_barrier_of_the_by_product_eV": {"r²SCAN+rVV10": 1.08, "rev-vdW-DF2": 0.94, "optB88-vdW": 1.08, "HSE06-D3(BJ)": 0.92, "ωB97M-V": 1.17, "spread": "0.25 eV (23%)"}, "vibrations": "calculated and estimated", "notes_on_the_results": {"doubts": ["Another proposed path, which might be lower, came to nothing in DFT."]}}, "log10_rate_of_the_fastest_reaction_per_site_per_second": {"r²SCAN+rVV10": [4.1, 4.1, 4.0], "rev-vdW-DF2": [4.1, 4.1, 3.9], "optB88-vdW": [4.1, 4.1, 4.0], "HSE06-D3(BJ)": [4.1, 4.1, 4.0], "ωB97M-V": [4.1, 4.1, 4.0], "spread": [0.0, 0.0, 0.1]}, "other_reactions": [{"equation": "Hf(NMe₂)₄ → HfC₈H₂₄N₄(H)*, with what it took from the face in brackets", "no_result": "DFT followed it, but its top, its product or its rate was unsound, so its values are left out. As calculated it wasn't clearly faster than those that are given, though it might be."}, {"equation": "Hf(NMe₂)₄ → Hf(NMe₂)₃* + NMe₂*", "no_result": "DFT followed it, but its top, its product or its rate was unsound, so its values are left out. As calculated it wasn't clearly faster than those that are given, though it might be."}], "notes_on_the_results": {"doubts": ["The face has rearranged under the bound molecule, in that 1 of its Hf–O bonds parted. The binding includes that, and no barrier to it was searched for."]}}}, "inhibitor_on_the_clean_surfaces": {"HfO₂": {"cell": "1.19 nm², 105 atoms before the gas, 1×1 k-points and 540 eV", "whole_molecule": {"held_by": "1 bond between its O and the face's Hf and 1 hydrogen bond between its H and the face's O", "shortest_distances_Å": {"its O to the face's Hf": 2.34, "its H to the face's O": 1.51}, "its_most_stretched_bond": "O–H, by 7%", "bader_charge_of_the_bound_molecule_e": -0.03, "binding_energy_eV": {"r²SCAN+rVV10": -1.33, "rev-vdW-DF2": -1.14, "optB88-vdW": -1.29, "HSE06-D3(BJ)": -1.31, "ωB97M-V": -1.31, "spread": "0.19 eV (14%)"}, "vibrations": "calculated", "desorption": {"log10_prefactor_per_second_at_250_C": 17.5, "log10_rate_constant_per_second": {"r²SCAN+rVV10": [2.5, 7.3], "rev-vdW-DF2": [4.8, 7.2, 8.9], "optB88-vdW": [3.0, 5.8, 7.7], "HSE06-D3(BJ)": [2.8, 5.6, 7.5], "ωB97M-V": [2.7, 5.6, 7.5]}}}, "fastest_reaction_by_r²SCAN+rVV10_at_250_C": {"equation": "OH* + AcOH → OAc* + H₂O", "sort": "condensation of its O–H with the face's O–H group", "lengths_at_its_top_Å": {"O–H, parting": 1.2, "H–O, forming": 1.23, "Hf–O, forming": 2.49}, "barrier_eV": {"r²SCAN+rVV10": 0.17, "rev-vdW-DF2": 0.2, "optB88-vdW": 0.23, "HSE06-D3(BJ)": 0.21, "ωB97M-V": 0.27, "spread": "0.10 eV (59%)"}, "reaction_energy_with_the_by_product_in_the_gas_eV": {"r²SCAN+rVV10": -0.66, "rev-vdW-DF2": -0.55, "optB88-vdW": -0.63, "HSE06-D3(BJ)": -0.63, "ωB97M-V": -0.67, "spread": "0.12 eV (18%)"}, "desorption_barrier_of_the_by_product_eV": {"r²SCAN+rVV10": 0.53, "rev-vdW-DF2": 0.41, "optB88-vdW": 0.46, "HSE06-D3(BJ)": 0.51, "ωB97M-V": 0.46, "spread": "0.12 eV (23%)"}, "vibrations": "calculated and estimated", "log10_prefactor_per_second_at_250_C": 13.1}, "log10_rate_of_the_fastest_reaction_per_site_per_second": {"r²SCAN+rVV10": [5.5, 5.5], "rev-vdW-DF2": [5.5, 5.5], "optB88-vdW": [5.5, 5.5], "HSE06-D3(BJ)": [5.5, 5.5], "ωB97M-V": [5.5, 5.5]}, "other_reactions": [{"equation": "AcOH → OAc* + H*, by O–H scission", "r²SCAN+rVV10": {"reaction_energy_eV": -1.57}, "notes_on_the_results": {"doubts": ["No barrier was found.", "At 250 °C its product mostly falls back."]}}]}}, "inhibitor_layers": {"TaN(100)": {"form": "a layer of C₂H₃O₂ from AcOH, held by O–Ta bonds (AcOH → C₂H₃O₂* + ½ H₂)", "doubts": ["Some of these results are doubtful; see the notes after them."], "molecules_in_the_cell": 8, "molecules_per_nm2": 5.2, "height_Å": 4.0, "bonds_to_the_face": {"O–Ta": {"for_each_molecule": 2.0, "mean_Å": 2.13}}, "share_of_the_face_hidden_from_above": 0.83, "widest_opening_from_above_Å": 1.3, "widest_opening_with_one_missing_Å": 4.2, "energy_of_adding_the_first_eV": {"r²SCAN+rVV10": -3.33, "rev-vdW-DF2": -3.0, "optB88-vdW": -3.13, "spread": "0.33 eV (10%)"}, "loss_by_heat": {"equation": "C₂H₃O₂* → C₂H₃O* + O*", "doubts": ["An acid's layer on a metal may also decompose by C–H scission, which wasn't searched, and so may go far sooner than this.", "Some of these results are doubtful; see the notes after them."], "top_eV": {"r²SCAN+rVV10": 2.24, "rev-vdW-DF2": 2.14, "optB88-vdW": 2.02, "spread": "0.22 eV (10%)"}, "reaction_energy_eV": {"r²SCAN+rVV10": 1.81, "rev-vdW-DF2": 1.76, "optB88-vdW": 1.58, "spread": "0.23 eV (13%)"}, "vibrations": "calculated and estimated", "log10_rate_of_crossing_its_top_per_molecule_per_second": {"r²SCAN+rVV10": [-12.4, -7.4, -4.1], "rev-vdW-DF2": [-11.3, -6.5], "optB88-vdW": [-9.8, -5.3, -2.3]}, "notes_on_the_results": {"doubts": ["By r²SCAN+rVV10 at 250 °C its product mostly falls back, so its rate of crossing is an upper limit on its decomposing by this path.", "In C₂H₃O₂* → C₂H₃O* + O* nothing was followed to the gas. Its products lie where the path ended, which may be far above their lowest places. So the molecule may decompose nearly as fast as it crosses that top."]}}, "notes_on_the_results": {"doubts": ["The program warned of the clean slab (uncompensated moments).", "The program warned of the cell with 2 molecules (changed order).", "The program warned of the cell with 8 molecules (density in vacuum).", "The program warned of the cell with 9 molecules (density in vacuum).", "The metal is weakly magnetic at some coverages and not at others, which may be the functional's or the k-mesh's doing."]}}, "HfO₂": {"height_Å": 2.2, "bonds_to_the_face": {"C–Hf": {"for_each_molecule": 0.2, "mean_Å": 2.74}, "O–Hf": {"for_each_molecule": 2.4, "mean_Å": 2.26}}, "share_of_the_face_hidden_from_above": 0.95, "widest_opening_with_one_missing_Å": 1.4, "energy_of_adding_the_first_eV": {"r²SCAN+rVV10": -0.66, "rev-vdW-DF2": -0.55, "optB88-vdW": -0.63, "HSE06-D3(BJ)": -0.63, "ωB97M-V": -0.67, "spread": "0.12 eV (18%)"}, "loss_by_H₂O": {"equation": "C₂H₃O₂* + H₂O → AcOH + OH*", "doubts": ["Where a top has no imaginary vibration, its softest one is taken as the reaction's.", "Some of these results are doubtful; see the notes after them."], "top_eV": {"r²SCAN+rVV10": 0.53, "rev-vdW-DF2": 0.6, "optB88-vdW": 0.54, "HSE06-D3(BJ)": 0.61, "ωB97M-V": 0.56, "spread": "0.08 eV (15%)"}, "reaction_energy_with_the_by_product_in_the_gas_eV": {"r²SCAN+rVV10": 0.88, "rev-vdW-DF2": 0.72, "optB88-vdW": 0.86, "ωB97M-V": 0.97}, "vibrations": "calculated", "log10_rate_per_molecule_per_second": {"r²SCAN+rVV10": [-5.6, -4.2, -3.2], "rev-vdW-DF2": [-6.4, -4.9, -3.8], "optB88-vdW": [-5.7, -4.3], "HSE06-D3(BJ)": [-6.5, -5.0, -3.9], "ωB97M-V": [-6.0, -4.5, -3.5]}, "notes_on_the_results": {"doubts": ["Another proposed path, which might be lower, came to nothing in DFT.", "Its top has no imaginary vibration among the atoms that were moved, so it's very flat, or needs more of the face to move.", "The layer is crowded, in that its weakest molecule gains 0.8 eV less than a lone one in r²SCAN+rVV10. Any one molecule's loss can relieve that, so a fast loss may only thin the layer."]}}, "notes_on_the_results": {"doubts": ["At 200 °C, with the inhibitor at 100 Pa and what it gives off at 0.1 Pa, this layer's free energy is about 0.3 eV a cell above that of a layer of 7 molecules, by r²SCAN+rVV10 and a lone molecule's thermal terms. So it would fill only with more of the inhibitor, or less of that gas."]}}}, "precursor_on_a_full_layer": {"TaN(100)": {"cell": "1.54 nm², with 152 atoms in the slab and its layer, 3×3 k-points and a cutoff of 540 eV", "not_searched": ["The clean face's reaction Hf(NMe₂)₄ → C₈H₂₃HfN₄* + H*, by C–H scission, with the H going to the face's N wasn't searched here."], "whole_molecule": {"held_by": "no bond or hydrogen bond, going by distances", "shortest_distances_Å": {"its Hf to an inhibitor's H": 2.92}, "height_of_its_Hf_above_the_undisturbed_layer's_highest_heavy_atom_Å": 3.0, "bader_charge_of_the_bound_molecule_e": 0.03, "binding_energy_eV": {"r²SCAN+rVV10": -0.61, "rev-vdW-DF2": -0.39, "optB88-vdW": -0.73, "spread": "0.34 eV (56%)"}, "vibrations": "estimated", "desorption": {"log10_rate_constant_per_second": {"r²SCAN+rVV10": ["at once", "at once", "at once"], "rev-vdW-DF2": ["at once", "at once", "at once"], "optB88-vdW": [11.8, "at once", "at once"]}}}, "fastest_reaction_by_r²SCAN+rVV10_at_250_C": {"equation": "[C₂H₃O₂]* + Hf(NMe₂)₄ → NMe₂* + [C₂H₃O₂]Hf(NMe₂)₃*, where the inhibitor's group is in square brackets", "doubts": ["Its way in between the inhibitors wasn't followed all the way from the gas, and may have a higher point.", "Some of these results are doubtful; see the notes after them."], "sort": "an attack at the O that anchors the inhibitor, with a ligand going to the face's Ta", "lengths_at_its_top_Å": {"Hf–N, parting": 2.83, "Hf–O, forming": 2.11, "N–Ta, forming": 2.3}, "barrier_eV": {"r²SCAN+rVV10": 2.19, "rev-vdW-DF2": 2.38, "optB88-vdW": 2.29, "spread": "0.19 eV (9%)"}, "top_eV": {"r²SCAN+rVV10": 1.59, "rev-vdW-DF2": 2.0, "optB88-vdW": 1.57, "spread": "0.43 eV (27%)"}, "vibrations": "estimated", "log10_prefactor_per_second_at_250_C": 8.8, "notes_on_the_results": {"doubts": ["Its saddle wasn't followed down to the reactants and the products."]}}, "log10_rate_of_the_fastest_reaction_per_site_per_second": {"r²SCAN+rVV10": [-26.0, -22.3, -20.0], "rev-vdW-DF2": [-30.9, -26.2, -23.2], "optB88-vdW": [-25.8, -22.1, -19.7], "spread": [5.1, 4.1, 3.5]}, "other_reactions": [{"equation": "Hf(NMe₂)₄ → C₈H₂₃HfN₄* + H*, by C–H scission, on the face's metal atoms", "doubts": ["Some of these results are doubtful; see the notes after them."], "notes_on_the_results": {"doubts": ["Its product has a HfC₈H₂₃N₄ with no bond to the face or the layer. Whether that would stay wasn't calculated.", "The single point of the reaction's top lies 0.13 eV below the run that made its structure, so the two are probably in different electronic states."]}}]}, "HfO₂": {"cell": "1.19 nm², with 145 atoms in the slab and its layer, 1×1 k-points and a cutoff of 540 eV", "whole_molecule": {"held_by": "bonding of its Hf to an inhibitor's O", "shortest_distances_Å": {"its Hf to an inhibitor's O": 2.33}, "height_of_its_Hf_above_the_undisturbed_layer's_highest_heavy_atom_Å": 1.8, "bader_charge_of_the_bound_molecule_e": 0.0, "binding_energy_eV": {"r²SCAN+rVV10": -1.04, "rev-vdW-DF2": -0.87, "optB88-vdW": -1.19, "HSE06-D3(BJ)": -1.01, "ωB97M-V": -1.14, "spread": "0.32 eV (31%)"}, "vibrations": "estimated", "desorption": {"log10_prefactor_per_second_at_250_C": 20.9, "log10_rate_constant_per_second": {"r²SCAN+rVV10": [9.7, 11.8, "at once"], "rev-vdW-DF2": [11.7, "at once", "at once"], "optB88-vdW": [7.9, 10.4, 12.1], "HSE06-D3(BJ)": [10.1, 12.2, "at once"], "ωB97M-V": [8.6, 10.9, 12.5], "spread": [3.8, null, null]}}}, "reactions": "The layer leaves no site for exchange of its NMe₂ with the face's O–H. The layer leaves no site for a reaction in which the face's O–H bond parts. The clean face's reaction Hf(NMe₂)₄ → Hf(NMe₂)₃* + NMe₂* wasn't searched here. The products of an attack at the O that anchors the inhibitor, with a ligand going to the face's Hf didn't keep their bonds as DFT relaxed them."}}, "precursor_on_a_layer_with_one_molecule_missing": {"TaN(100)": {"cell": "1.54 nm², with 145 atoms in the slab and its layer, 3×3 k-points and a cutoff of 540 eV", "not_searched": ["The clean face's reaction Hf(NMe₂)₄ → C₈H₂₃HfN₄* + H*, by C–H scission, with the H going to the face's N wasn't searched here.", "The products of an attack at the O that anchors the inhibitor, with a ligand going to the face's Ta didn't keep their bonds as DFT relaxed them."], "whole_molecule": {"held_by": "no bond or hydrogen bond, going by distances", "shortest_distances_Å": {"its H to the face's Ta": 2.28}, "height_of_its_Hf_above_the_undisturbed_layer's_highest_heavy_atom_Å": 1.5, "bader_charge_of_the_bound_molecule_e": 0.05, "binding_energy_eV": {"r²SCAN+rVV10": -1.16, "rev-vdW-DF2": -0.87, "optB88-vdW": -1.27, "spread": "0.40 eV (34%)"}, "vibrations": "estimated", "desorption": {"log10_prefactor_per_second_at_250_C": 19.1, "log10_rate_constant_per_second": {"r²SCAN+rVV10": [6.6, 9.0, 10.6], "rev-vdW-DF2": [10.1, 11.8, 13.0], "optB88-vdW": [5.3, 8.0, 9.8], "spread": [4.8, 3.8, 3.2]}}}, "fastest_reaction_by_r²SCAN+rVV10_at_250_C": {"equation": "Hf(NMe₂)₄ → C₈H₂₃HfN₄* + H*, by C–H scission, on the face's metal atoms", "doubts": ["Some of these results are doubtful; see the notes after them."], "sort": "scission of one of its C–H bonds on the face's metal atoms", "lengths_at_its_top_Å": {"C–H, parting": 1.64}, "barrier_eV": {"r²SCAN+rVV10": 1.26, "rev-vdW-DF2": 1.25, "optB88-vdW": 1.28, "spread": "0.03 eV (2%)"}, "vibrations": "estimated", "log10_prefactor_per_second_at_250_C": 11.0, "notes_on_the_results": {"doubts": ["By r²SCAN+rVV10 at 250 °C its H could return within a second, so its rate holds only if that H is carried off."]}}, "other_reactions": [{"equation": "Hf(NMe₂)₄ → Hf(NMe₂)₃* + NMe₂*", "doubts": ["Some of these results are doubtful; see the notes after them."], "notes_on_the_results": {"doubts": ["Its saddle wasn't followed down to the reactants and the products.", "Other bonds changed too, or an inhibitor was pushed up, and the energies include that."]}}]}}, "comparison": {"about": "These are calculated steps on ideal slabs, and no forecast of whether or where a film grows, even where the methods agree. A rule that we built on such steps called 22 of 50 published cases of selective deposition rightly (44%), where always saying “no selectivity” gets 25. What follows comes from the same states as the rates above. The precursor's uptake is how often an empty site gains it for at least a second. Where the bound molecule stays that long, every collision is assumed to count, less any that a calculated saddle before that state turns back. Otherwise it's the collisions times the chance of its likeliest reaction that leaves its central atom there. It has a range where a product can fall back or carry that atom off, or where the whole molecule, if it ignored its neighbours, would fill most sites but leaves within a second, as the further step that uses that state up takes a second or no time. Where r²SCAN+rVV10 has a by-product leave within that second, its calculated exit is the further step, and gives no range. By our own criterion the inhibitor stays where a lone molecule takes the layer's form within 100 s at 100 Pa, and then can't return to the gas within a second. A form that loses an H to a metal, or an acidic one to a bare metallic nitride's N or a metal's adsorbed O (whose hop to the metal is assumed), stays instead unless it's over 0.2 eV uphill in free energy, with that H adsorbed or gone as H₂ at 0.1 Pa, and always where we lack the H's energy. The layer is then taken to be complete, unless heat removes one of its molecules, or takes one over the top of a scission on a metal (other than a β hydrogen's), within a second, which may only thin it, and the precursor then has no rate. Nor has it where a form that wouldn't last crosses such a top, or loses one of two fragments other than H, sooner than it returns to the gas. Otherwise, where no form stays the surface is taken to be clean, though a few molecules may still break there, and where only another form does, whose layer wasn't calculated, the precursor has no rate. A layer is full by our own cut-off on what a further molecule gains, and a missing molecule's site is as it was before the inhibitor came. Further bonds, cross-links and reactions of a molecule's leftover ligands are left out, and only a few sorts of loss were searched. A form that has given off a by-product is assumed not to return, though on a hydroxylated oxide it might, by taking a neighbouring OH's proton.", "the_inhibitor's_fate": {"TaN(100)": {"note": "These leave out a possible way of decomposing, which wasn't searched.", "r²SCAN+rVV10": ["stays", "stays", "stays"], "rev-vdW-DF2": ["stays", "stays", "stays"], "optB88-vdW": ["stays", "stays", "stays"]}, "HfO₂": {"note": "These leave out its decomposition, which has no calculated rate.", "r²SCAN+rVV10": ["stays but may not fill its layer", "stays but may not fill its layer", "stays but may not fill its layer"], "rev-vdW-DF2": ["stays but may not fill its layer", "stays but may not fill its layer", "stays but may not fill its layer"], "optB88-vdW": ["stays", "stays", "stays"], "HSE06-D3(BJ)": ["stays but may not fill its layer", "stays but may not fill its layer", "stays but may not fill its layer"], "ωB97M-V": ["stays but may not fill its layer", "stays but may not fill its layer", "stays"]}}, "log10_of_the_precursor's_uptake_on_TaN(100)_over_that_on_HfO₂": {"without the inhibitor": {"r²SCAN+rVV10": [0.0, 0.0, 0.0], "rev-vdW-DF2": [0.0, 0.0, 0.2], "optB88-vdW": [0.0, 0.0, 0.0], "spread": [0.0, 0.0, 0.2]}}, "at_250_C": {"the inhibitor": "By r²SCAN+rVV10, on TaN(100) the inhibitor stays, and on HfO₂ it stays but may not fill its layer. On TaN(100) the layer may decompose far sooner than calculated, by a scission that wasn't searched. On TaN(100) no rate is given for the layer's loss by H₂O. On HfO₂ the full layer's free energy is about 0.3 eV a cell above that of 7 of its 8 molecules, with its by-product at 0.1 Pa, so it may not fill. On HfO₂ no rate is given for the layer's loss by heat. The film's own surface is like HfO₂, so in this model further doses of the inhibitor would fare on the film as they do there.", "without the inhibitor": "By r²SCAN+rVV10, on TaN(100) the precursor binds by 4.3 eV and stays, and is assumed to be taken up at every collision, which is an upper limit, as any barrier on its way in is left out. On TaN(100) the face has to rearrange to reach its bound state. On HfO₂ the precursor is taken up by reacting (O–H* + Hf(NMe₂)₄ → O–Hf(NMe₂)₃* + HNMe₂), at about 10^4 s⁻¹. Its calculated uptake is within tenfold on the two by all 3 methods. It's over 1 s⁻¹ on both by all 3 methods."}}, "run_times": {"about": "Measured hours of all the calculations that this pair draws on, most of which other records share. A card is a GPU.", "programs": ["dft", "dft", "PET-MAD-S 1.6.0", "dft-python", "simple-dftd3 1.7"], "r²SCAN+rVV10": {"core_hours": 6985.55}, "rev-vdW-DF2": {"core_hours": 462.78}, "optB88-vdW": {"core_hours": 435.36}, "HSE06-D3(BJ)": {"core_hours": 7.78, "card_hours": 0.3}, "ωB97M-V": {"core_hours": 29.81, "card_hours": 0.62}, "searches, and other runs": {"core_hours": 1313.25, "card_hours": 0.41}}}